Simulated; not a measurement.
{"formula": "Ca2TiIr4Si3", "space_group": "P-4m2", "property": "relaxed structure and formation energy", "method": {"name": "r²SCAN", "program": "our DFT code", "known_error": "On alloys and other crystals with few anions or none in our tests, it missed measured formation enthalpies by 0.05 eV per atom and volumes by 1.5% on average. Its competing phases and elements may have used any of our builds. Put on one zero, their energies agreed within 0.13 meV per atom in nine of ten, but about one magnetic run in fifty ended in another state."}, "notes": ["A learned potential took the relaxation's first steps, and DFT finished it. No distortion of lower symmetry was looked for, except any that an order of spins or orbitals brings, so the crystal may be unstable against one.", "The values with spin–orbit coupling rest on a further run, with no atom moved. All the others leave it out. In our tests on six compounds, our DFT code and VASP differed by 0.01 eV per atom on average in the coupling's effect on the formation energy.", "The hull is built from a list of measured and predicted phases of these elements, in the same method. Most of those were relaxed by a learned potential and then loosely by DFT, which in a few left the potential's cell as it was.", "In our tests the cohesive energies of 22 transition metals missed by 0.4 eV per atom on average, and a compound carries its elements' errors in proportion.", "The states at the Fermi level are averaged over about 0.1 eV.", "A label such as Ir1 counts that element's sites, in the structure's order.", "Our list of phases has no other structure of this formula, so none was compared."], "structure": {"cell": {"a": 4.07, "c": 10.377}, "sites": [["Ca", "2g", 0, 0.5, 0.2595], ["Ti", "1a", 0, 0, 0], ["Ir", "1c", 0.5, 0.5, 0.5], ["Ir", "1d", 0, 0, 0.5], ["Ir", "2g", 0, 0.5, 0.8604], ["Si", "1b", 0.5, 0.5, 0], ["Si", "2g", 0, 0.5, 0.6226]], "relaxed_in": "r²SCAN", "before_relaxation": {"source": "a calculated one from the Alexandria database", "space_group": "P-4m2", "cell": {"a": 4.093, "c": 10.445}, "sites": [["Ca", "2g", 0, 0.5, 0.2588], ["Ti", "1a", 0, 0, 0], ["Ir", "1c", 0.5, 0.5, 0.5], ["Ir", "1d", 0, 0, 0.5], ["Ir", "2g", 0, 0.5, 0.8599], ["Si", "1b", 0.5, 0.5, 0], ["Si", "2g", 0, 0.5, 0.6235]]}}, "values": {"formation_energy_eV_per_atom": -0.981, "energy_above_hull_meV_per_atom": 0, "cohesive_energy_eV_per_atom": 6.12, "band_gap_eV": 0.0, "states_at_fermi_level_per_eV_per_atom": 0.41, "unenhanced_sommerfeld_coefficient_mJ_per_K2_per_mol_of_atoms": 0.97, "density_g_per_cm3": 9.48, "volume_Å3_per_atom": 17.19, "magnetic_order": "none", "formation_energy_with_spin_orbit_eV_per_atom": -0.964, "band_gap_with_spin_orbit_eV": 0.0, "states_at_fermi_level_with_spin_orbit_per_eV_per_atom": 0.45, "dimensions_of_bonding": 3, "is_polar": false, "nearest_neighbours_Å": {"Ir–Si": 2.4, "Ti–Ir": 2.5, "Ca–Si": 3.13}, "neighbours": {"Ca": "6 Si (4 at 3.13 and 2 at 3.38 Å), 8 Ir (4 at 3.14 and 4 at 3.22 Å) and 2 Ti at 3.38 Å [1 more Si at 3.77 Å]", "Ti": "4 Ir at 2.50 Å, 4 Si at 2.88 Å and 4 Ca at 3.38 Å [distorted cuboctahedron]", "Ir1 and Ir2": "4 Si at 2.40 Å, 4 Ir at 2.88 Å and 4 Ca at 3.22 Å", "Ir3": "3 Si (1 at 2.47 and 2 at 2.50 Å), 2 Ti at 2.50 Å and 4 Ca at 3.14 Å", "Si1": "4 Ir at 2.50 Å, 4 Ti at 2.88 Å and 4 Ca at 3.38 Å [distorted cuboctahedron]", "Si2": "5 Ir (4 at 2.40 and 1 at 2.47 Å) and 4 Ca at 3.13 Å"}, "shortest_distances_of_other_pairs_Å": {"Si–Si": 3.84}, "lowest_mixture_of_other_formulas": [{"formula": "Ca3Ir4Si4", "space_group": "I-43m", "share_of_atoms": 0.55, "formation_energy_eV_per_atom": -0.969, "structure_is_from": "the Materials Project"}, {"formula": "CaIr2Si2", "space_group": "I4/mmm", "share_of_atoms": 0.25, "formation_energy_eV_per_atom": -1.022, "structure_is_by_analogy": true}, {"formula": "TiIr", "space_group": "Cmmm", "share_of_atoms": 0.2, "formation_energy_eV_per_atom": -0.957, "structure_is_from": "OQMD"}], "energy_above_that_mixture_meV_per_atom": -1}, "notes_on_the_results": {"notes": ["The formation energy is relative to fcc Ca, ω-Ti (lower in r²SCAN than its usual form), fcc Ir and diamond Si.", "The relaxed crystal is itself among the listed phases, one from Alexandria.", "No lower state came from starting with parallel or opposed spins."]}, "run_times": {"relaxation_and_ground_state": ["The learned potential PET-MAD, first guess at the structure, which DFT may not use (10 atoms): 13 s on 4 vCPUs (AMD EPYC).", "Our DFT code, r²SCAN single point, 10 runs: from 12 s (10 atoms, 196 k-points, light settings) to 47 s (20 atoms, 98 k-points, spin-polarised, light settings) on 4 vCPUs (AMD EPYC), summing to 3.7 min.", "Our DFT code, r²SCAN single point (20 atoms, 128 k-points, spin-polarised, light settings): 27 s on 16 vCPUs (AMD EPYC).", "Our DFT code, r²SCAN relaxation, 2 runs (10 atoms): 11 s (486 k-points, 3 steps) and 18 s (256 k-points, 5 steps) on 16 vCPUs (AMD EPYC).", "Our DFT code, r²SCAN single point with band energies (10 atoms, 256 k-points, bands at 126 k-points): 14 s on 16 vCPUs (AMD EPYC).", "Our DFT code, r²SCAN single point with density of states (10 atoms, 147 k-points, 1,176-point k-mesh for the density of states): 18 s on 4 vCPUs (AMD EPYC).", "Our DFT code, r²SCAN+SOC single point with density of states (10 atoms, 147 k-points, 1,176-point k-mesh for the density of states): 32 s on 16 vCPUs (AMD EPYC).", "Together these used 44 vCPU-minutes."]}}